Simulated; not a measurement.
{"formula": "SrMnBi2", "space_group": "I4/mmm", "property": "electric field gradients and quadrupole couplings", "method": {"name": "r²SCAN+rVV10", "program": "dft", "known_error": "In our tests on 74 crystals, none a known magnet or with a U, 83 quadrupole couplings lay typically 10% from the measured ones, but small ones can be far off, and in four salts with nearly degenerate d orbitals Fe's Mössbauer splittings were mostly 1.6 to 3 times too large."}, "notes": ["The gradients are for atoms at rest. Vzz is the tensor's principal value of largest size. A coupling is the size of eQVzz/h, for the isotope's tabulated quadrupole moment Q (Stone, IAEA, INDC(NDS)-0833, 2021, and for Bi arXiv:2503.19488). A site's number counts its element's sites in the structure's order. The gradients are calculated with harder PAW data than usual, which can change the gradients at elements other than Bi by about a tenth.", "Spin–orbit coupling is left out, which can move the gradients at and beside Bi. In our tests it moved some heavy elements' by next to nothing, and Bi's in Bi₂Se₃ by over half.", "The gradients are those of the magnetic state, whose order, uneven filling of the orbitals or slight distortion can give a site a gradient or an asymmetry that the structure's symmetry forbids. Where it makes a site's atoms differ, the largest is given. An NQR line leaves out the hyperfine field of that order, which would split it.", "The remaining notes are on the crystal's structure and ground state.", "A real form can lie above another if it is made at high pressure or temperature. DFT can also misrank two forms, as r²SCAN puts rutile above anatase, and hcp Co above bcc.", "r²SCAN+rVV10 can give a metal moments that are too large, or that the real one lacks, and can choose the wrong order."], "caution": "Some of these results are doubtful; see the notes after them.", "values": {"sites": {"Sr": {"Vzz_1e21_V_per_m2": 0.04}, "Mn": {"Vzz_1e21_V_per_m2": 1.13, "asymmetry": 0.0, "isotope": "55Mn", "quadrupole_coupling_size_MHz": 9.02, "highest_NQR_line_MHz": 2.71}, "Bi1": {"Vzz_1e21_V_per_m2": -107, "asymmetry": 0.26, "Vzz_axis": "along c", "isotope": "209Bi", "quadrupole_coupling_size_MHz": 1093, "highest_NQR_line_MHz": 181}, "Bi2": {"Vzz_1e21_V_per_m2": -0.48, "asymmetry": 0.0, "Vzz_axis": "along c", "isotope": "209Bi", "quadrupole_coupling_size_MHz": 4.93, "highest_NQR_line_MHz": 0.821}}}, "structure": {"cell": {"a": 4.54, "c": 23.213}, "sites": [["Sr", "4e", 0, 0, 0.1147], ["Mn", "4d", 0, 0.5, 0.25], ["Bi", "4c", 0, 0.5, 0], ["Bi", "4e", 0, 0, 0.3243]], "relaxed_in": "r²SCAN+rVV10", "starting_structure": "a measured one from the Crystallography Open Database"}, "ground_state": {"method": "r²SCAN+rVV10", "program": "dft", "energy_above_hull_meV_per_atom": 12, "magnetic_order": "antiferromagnetic"}, "notes_on_the_results": {"notes": ["At Bi2, a coarser mesh of k-points changes the gradient by 20%.", "By Löwdin's projections, Bi1's p orbital along the axis of Vzz holds 1.47 electrons, and the two across it 0.96 each on average; Bi2's p orbital along the axis of Vzz holds 1.40 electrons, and the two across it 1.38 each on average. These counts move charge from anions to cations, so they compare only between sites with like neighbours, and to about 0.03 electron. In our tests such counts followed large changes of a gradient, but not always those of about 10%.", "At Sr and Mn, a coarser mesh of k-points may change the gradient by up to a quarter, or by 0.04 × 10²¹ V/m² where it is small.", "At Sr the asymmetry comes out as 0.00, and 87Sr's coupling and highest NQR line as 0.269 and 0.045 MHz. Only Vzz is given as a value, and it shows only that the gradient is near zero, since in a metal so small a one may be mostly the k-mesh's noise.", "The remaining notes are on the crystal's structure and ground state.", "The crystal lies 12 meV per atom above another structure of this formula, one from the Materials Project in space group I4/mmm too but with its atoms arranged differently."]}, "run_times": {"this_property": ["r²SCAN+rVV10 single point with electric field gradients, 2 runs (8 atoms, spin-polarised, 800 eV cutoff): 89 s (800 k-points) and 3.3 min (1,944 k-points) on 16 vCPUs (AMD EPYC).", "r²SCAN+rVV10 single point (8 atoms, 512 k-points, spin-polarised): 46 s on 16 vCPUs (AMD EPYC).", "Together these used 88 vCPU-minutes."]}}